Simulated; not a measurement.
{"material": "amorphous BTbO₃ on GaAs", "family": "amorphous insulators on silicon, germanium and other cubic channels", "design": {"channel": "GaAs", "host": "B", "guest": "Tb", "share": 0.5, "nitrogen": 0}, "what": "one cell of amorphous BTbO₃", "formula": "Tb22B22O66", "method": "Quenched from the melt with the learned potential PET-MAD, which also gave the vibrations, and relaxed with its cell in r²SCAN (our DFT code). The gap with vibrations is from one snapshot, so its difference from the gap at rest is noisy. A gap is at Γ. It passes over one filled level for every 20 anions, and up to as many empty ones that are spread over fewer than ten atoms. The optical permittivity is from r²SCAN in VASP.", "check_against_measurements": {"summary": "This method failed its check, against internal photoemission from one group on 12 channels and photoemission from seven groups on silicon. Between channels, a change in the insulator's conduction edge over the channel's valence edge was 0.68 eV off (root mean square), where 0.5 was allowed and predicting no change gives 0.70. A change of insulator was 0.69 eV off for electrons, against 0.64, and 0.87 for holes, against 0.92. Without silica, both were about twice as far off as predicting no change. Against internal photoemission, the conduction edges of insulators other than silica lay 0.5 eV too low on silicon, on average, and 0.5 eV too high on germanium. Barriers for holes were 0.7 eV too high on average, and Al₂O₃'s and HfO₂'s on silicon 0.9 to 2.3 eV too high. Nine of the alloy channels weren't compared, SiGe among them. The channel's gap, which the barrier for electrons subtracts, is unchecked, as are the density, the permittivity and the bonds.", "properties": {}}, "known_limit": "Where our DFT code holds a lanthanide's 4f shell in the core, it uses pslibrary's PAW files with an added f projector. That projector was set by agreement with VASP, so a repeat in VASP isn't wholly independent.", "caveats": ["The learned potential treated Tb as Y. DFT has Tb with its 4f shell in the core, so the edges leave out any 4f levels.", "By our own rule, a cell is partly crystallised if its cations' strongest Bragg peak is over half a perfect crystal's. Glassy ones have 0.15 to 0.4 of it, and some lie between.", "The hybrid's gaps of these glasses can miss those of real films by about 2 eV either way. Silica's is 9.9 eV against a measured 8.9 (Afanas'ev and Stesmans, 2000)."], "quench_ps": 14.4, "partly_crystallised": false, "density_g_cm3": 5.465, "optical_permittivity_zz": 3.034, "gap_ev": {"r2scan": 4.84, "hse06": 5.846, "dielectric_dependent_pbe0": 7.324, "dielectric_dependent_pbe0_with_vibrations": 6.946}, "cations": {"B": {"anions_around": 3.091, "median_bond_angstrom": 1.374}, "Tb": {"anions_around": 7.136, "median_bond_angstrom": 2.347}}, "largest_force_left_ev_angstrom": 0.047, "structure_from_learned_potential": {"lattice_angstrom": [[11.304, 0.0, 0.0], [0.0, 11.304, 0.0], [0.0, 0.0, 11.304]], "sites_fractional": [["O", 0.3989, 0.789, 0.315], ["O", 0.2797, 0.18, 0.8743], ["O", 0.9548, 0.6472, 0.0944], ["Tb", 0.8344, 0.2451, 0.3867], ["O", 0.0811, 0.7094, 0.6645], ["B", 0.0326, 0.6153, 0.5931], ["O", 0.008, 0.9202, 0.7578], ["O", 0.9856, 0.2018, 0.9484], ["O", 0.7844, 0.5841, 0.7693], ["Tb", 0.1512, 0.5436, 0.0974], ["O", 0.8134, 0.359, 0.0019], ["B", 0.9715, 0.3177, 0.6445], ["O", 0.3911, 0.0903, 0.4986], ["O", 0.1733, 0.356, 0.024], ["B", 0.5342, 0.4261, 0.1967], ["O", 0.7678, 0.6271, 0.2859], ["B", 0.97, 0.0929, 0.9961], ["Tb", 0.8363, 0.4874, 0.1557], ["B", 0.7871, 0.9826, 0.5557], ["B", 0.347, 0.4712, 0.237], ["B", 0.6009, 0.8542, 0.086], ["O", 0.5349, 0.7555, 0.1106], ["O", 0.4551, 0.4557, 0.2946], ["B", 0.8997, 0.6662, 0.9901], ["O", 0.2503, 0.1981, 0.1775], ["O", 0.6982, 0.2767, 0.6308], ["O", 0.2436, 0.4973, 0.2864], ["O", 0.9226, 0.9982, 0.9317], ["O", 0.489, 0.2488, 0.6468], ["O", 0.3617, 0.5913, 0.8124], ["O", 0.2058, 0.2916, 0.4546], ["B", 0.6284, 0.9165, 0.3014], ["O", 0.2765, 0.4035, 0.7454], ["O", 0.6717, 0.5714, 0.4617], ["O", 0.6706, 0.8231, 0.3624], ["O", 0.0336, 0.6534, 0.3537], ["Tb", 0.0166, 0.8648, 0.0753], ["Tb", 0.0626, 0.2524, 0.145], ["Tb", 0.6035, 0.1432, 0.189], ["O", 0.9384, 0.7508, 0.9165], ["Tb", 0.7661, 0.4659, 0.6101], ["O", 0.7915, 0.6057, 0.9786], ["O", 0.8834, 0.0849, 0.7414], ["O", 0.4125, 0.9009, 0.9321], ["O", 0.1433, 0.8625, 0.528], ["Tb", 0.882, 0.7597, 0.7269], ["O", 0.7338, 0.166, 0.0302], ["B", 0.7932, 0.2619, 0.0727], ["Tb", 0.5486, 0.6716, 0.3094], ["O", 0.2749, 0.995, 0.232], ["O", 0.5344, 0.3197, 0.1431], ["O", 0.6499, 0.9231, 0.1747], ["O", 0.0049, 0.0628, 0.1067], ["Tb", 0.0393, 0.0411, 0.5948], ["B", 0.1632, 0.8034, 0.6295], ["O", 0.0369, 0.2482, 0.3426], ["Tb", 0.3557, 0.2746, 0.0202], ["B", 0.1334, 0.2064, 0.4089], ["B", 0.9358, 0.0013, 0.8082], ["O", 0.6287, 0.513, 0.8965], ["O", 0.1497, 0.7489, 0.1967], ["O", 0.0961, 0.5222, 0.569], ["Tb", 0.7942, 0.2337, 0.8395], ["Tb", 0.8632, 0.7579, 0.4049], ["O", 0.6759, 0.9878, 0.6159], ["Tb", 0.4664, 0.588, 0.9986], ["O", 0.1003, 0.5447, 0.9037], ["O", 0.5982, 0.5222, 0.1611], ["O", 0.6176, 0.8955, 0.9735], ["Tb", 0.2016, 0.6976, 0.8556], ["B", 0.5246, 0.9169, 0.8966], ["O", 0.3561, 0.4687, 0.1139], ["O", 0.9156, 0.3649, 0.7448], ["B", 0.7474, 0.5428, 0.3725], ["O", 0.5494, 0.9605, 0.7834], ["O", 0.1393, 0.0883, 0.4314], ["O", 0.9215, 0.3439, 0.5377], ["B", 0.6485, 0.9235, 0.7209], ["B", 0.0601, 0.7438, 0.2788], ["Tb", 0.1077, 0.3584, 0.8444], ["B", 0.7362, 0.5667, 0.8755], ["B", 0.3152, 0.0968, 0.1811], ["B", 0.3564, 0.4723, 0.8004], ["O", 0.1759, 0.8777, 0.9757], ["O", 0.4222, 0.0981, 0.1201], ["O", 0.9785, 0.8381, 0.2739], ["Tb", 0.0873, 0.4489, 0.3926], ["B", 0.5689, 0.421, 0.8258], ["O", 0.5776, 0.4418, 0.6993], ["O", 0.5729, 0.0109, 0.3432], ["Tb", 0.3267, 0.8331, 0.1284], ["O", 0.8192, 0.076, 0.4887], ["O", 0.0174, 0.439, 0.1981], ["O", 0.911, 0.6317, 0.5694], ["O", 0.6121, 0.3003, 0.8275], ["B", 0.5886, 0.3082, 0.6887], ["Tb", 0.2607, 0.9936, 0.8374], ["O", 0.2982, 0.6727, 0.0258], ["O", 0.715, 0.8349, 0.7558], ["O", 0.8588, 0.8846, 0.561], ["Tb", 0.2946, 0.9523, 0.4223], ["O", 0.4449, 0.4166, 0.8768], ["O", 0.6483, 0.2276, 0.3558], ["Tb", 0.5753, 0.1361, 0.5081], ["Tb", 0.2946, 0.2245, 0.6248], ["O", 0.2478, 0.8238, 0.711], ["O", 0.0702, 0.2506, 0.6615], ["O", 0.8101, 0.4413, 0.3641], ["O", 0.8359, 0.2663, 0.187], ["O", 0.2083, 0.0609, 0.6695]]}, "structure_after_r2scan": {"lattice_angstrom": [[11.09, -0.172, -0.006], [-0.172, 11.507, -0.05], [-0.006, -0.05, 11.409]], "sites_fractional": [["O", 0.4049, 0.7979, 0.3094], ["O", 0.2589, 0.1826, 0.894], ["O", 0.9573, 0.6445, 0.0923], ["Tb", 0.8293, 0.2506, 0.3935], ["O", 0.0851, 0.7148, 0.668], ["B", 0.0376, 0.6233, 0.592], ["O", 0.0071, 0.9217, 0.76], ["O", 0.978, 0.196, 0.9519], ["O", 0.7894, 0.5792, 0.7681], ["Tb", 0.1501, 0.5451, 0.0968], ["O", 0.8153, 0.3564, 0.0047], ["B", 0.9728, 0.3185, 0.6439], ["O", 0.3879, 0.0887, 0.4883], ["O", 0.1698, 0.3582, 0.0326], ["B", 0.5357, 0.4296, 0.199], ["O", 0.7703, 0.6266, 0.2908], ["B", 0.9633, 0.0882, 0.9988], ["Tb", 0.8296, 0.4889, 0.1563], ["B", 0.7871, 0.9827, 0.5536], ["B", 0.3481, 0.4784, 0.2376], ["B", 0.6096, 0.8516, 0.0823], ["O", 0.5456, 0.7515, 0.1082], ["O", 0.4577, 0.4642, 0.295], ["B", 0.9022, 0.6633, 0.9888], ["O", 0.2386, 0.1949, 0.1834], ["O", 0.6993, 0.2755, 0.6315], ["O", 0.244, 0.5052, 0.2859], ["O", 0.9197, 0.9927, 0.9333], ["O", 0.4858, 0.2401, 0.6467], ["O", 0.3655, 0.5838, 0.81], ["O", 0.2063, 0.2995, 0.4435], ["B", 0.6343, 0.9187, 0.2956], ["O", 0.2764, 0.3964, 0.741], ["O", 0.6688, 0.5782, 0.4649], ["O", 0.6803, 0.8261, 0.3505], ["O", 0.0379, 0.6554, 0.3497], ["Tb", 0.0204, 0.8658, 0.0741], ["Tb", 0.0514, 0.2537, 0.146], ["Tb", 0.601, 0.147, 0.1946], ["O", 0.9407, 0.7484, 0.9167], ["Tb", 0.7632, 0.4672, 0.6068], ["O", 0.7926, 0.6004, 0.9762], ["O", 0.8785, 0.0794, 0.747], ["O", 0.4233, 0.9149, 0.9399], ["O", 0.1438, 0.8674, 0.5343], ["Tb", 0.881, 0.7599, 0.7265], ["O", 0.7232, 0.168, 0.0273], ["B", 0.7848, 0.2621, 0.0728], ["Tb", 0.5505, 0.676, 0.307], ["O", 0.2597, 0.9917, 0.2258], ["O", 0.532, 0.3221, 0.1516], ["O", 0.6479, 0.9282, 0.1695], ["O", 0.9976, 0.0607, 0.1086], ["Tb", 0.0371, 0.0424, 0.5979], ["B", 0.1679, 0.8106, 0.6346], ["O", 0.0297, 0.246, 0.3428], ["Tb", 0.3512, 0.2767, 0.0321], ["B", 0.1305, 0.211, 0.4056], ["B", 0.9334, 0.9987, 0.8113], ["O", 0.632, 0.5017, 0.8938], ["O", 0.1555, 0.7479, 0.1916], ["O", 0.1046, 0.5369, 0.563], ["Tb", 0.7924, 0.2313, 0.8393], ["Tb", 0.8698, 0.7601, 0.4057], ["O", 0.6745, 0.9812, 0.6128], ["Tb", 0.4726, 0.5851, 0.9964], ["O", 0.1073, 0.5382, 0.9024], ["O", 0.6036, 0.5219, 0.1585], ["O", 0.6316, 0.8853, 0.9687], ["Tb", 0.2082, 0.6945, 0.8529], ["B", 0.5368, 0.9194, 0.8991], ["O", 0.3579, 0.4734, 0.1155], ["O", 0.9206, 0.3585, 0.7476], ["B", 0.7452, 0.5463, 0.3777], ["O", 0.561, 0.9629, 0.7872], ["O", 0.14, 0.0974, 0.4371], ["O", 0.9247, 0.3553, 0.5403], ["B", 0.6474, 0.9156, 0.7151], ["B", 0.0657, 0.7426, 0.274], ["Tb", 0.1124, 0.346, 0.8492], ["B", 0.7398, 0.5591, 0.8729], ["B", 0.3024, 0.0957, 0.1823], ["B", 0.3562, 0.4661, 0.7989], ["O", 0.1818, 0.8745, 0.9734], ["O", 0.4142, 0.1014, 0.1268], ["O", 0.9857, 0.836, 0.2713], ["Tb", 0.085, 0.4533, 0.392], ["B", 0.5658, 0.4124, 0.8251], ["O", 0.5739, 0.4332, 0.6992], ["O", 0.5834, 0.0102, 0.3435], ["Tb", 0.3339, 0.8368, 0.1231], ["O", 0.8181, 0.0792, 0.4922], ["O", 0.0114, 0.4391, 0.2015], ["O", 0.9142, 0.6368, 0.5677], ["O", 0.6063, 0.2942, 0.8256], ["B", 0.5865, 0.302, 0.6893], ["Tb", 0.2648, 0.0001, 0.8426], ["O", 0.3058, 0.6745, 0.022], ["O", 0.7016, 0.8183, 0.7384], ["O", 0.8633, 0.8909, 0.559], ["Tb", 0.2885, 0.9502, 0.4134], ["O", 0.4411, 0.4119, 0.8785], ["O", 0.6394, 0.2306, 0.364], ["Tb", 0.5765, 0.1293, 0.5114], ["Tb", 0.2905, 0.2246, 0.607], ["O", 0.2553, 0.8315, 0.7143], ["O", 0.0674, 0.2464, 0.6533], ["O", 0.8027, 0.4443, 0.3732], ["O", 0.819, 0.2651, 0.1901], ["O", 0.2107, 0.0667, 0.6761]]}, "run_times": ["r²SCAN and HSE06 on the channel's crystal in our DFT code (8 atoms): 46 s on 16 vCPUs (Intel Xeon).", "melt, quench and vibrations of the glass with PET-MAD, 6 runs (110 atoms): 1,417 to 1,731 s each on 4 vCPUs (Intel Xeon).", "r²SCAN relaxation of the glass in our DFT code, 6 runs (110 atoms): 133 to 554 s each on 16 vCPUs (AMD EPYC, Intel Xeon).", "levels of the glass in our DFT code, once with HSE06 and twice with dielectric-dependent PBE0, 6 runs (110 atoms): 217 to 412 s each on 16 vCPUs (AMD EPYC).", "melt and quench of the insulator on the channel with PET-MAD, 10 runs (240 atoms): 623 to 1,440 s each on 16 vCPUs (AMD EPYC, Intel Xeon).", "r²SCAN relaxation of the stack in our DFT code, 10 runs (240 atoms): 239 to 449 s each on 16 vCPUs (AMD EPYC)."]}